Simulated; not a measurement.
{"material": "amorphous Ca₇₀Zr₃₀", "nominal_atomic_percent": {"Ca": 70.0, "Zr": 30.0}, "how_its_cells_were_made": "The learned potential PET-MAD-S 1.6 cooled 6 melts of about 100 atoms (starting temperature 1700 to 2100 K) at 19 to 23 K/ps, with its pressure corrected to DFT's, to 45% of their starting temperature, and then to 300 K in a few ps. VASP, in r²SCAN at one k-point, without spin, then relaxed each glass's atoms and volume at 0 K. So fast a quench leaves more disorder than a real glass has, and the composition may really crystallise or unmix.", "caution": "Some of these results are doubtful; see the notes after them.", "cell": "Number 3 of 6. One cell's values scatter about the glass's.", "atoms_in_the_cell": {"Ca": 70, "Zr": 30}, "structure": {"method": "A learned potential's quench, relaxed in r²SCAN by VASP.", "cubic_cell_side_angstrom": 15.462, "positions_angstrom": {"Ca": [[9.83, 4.56, 3.23], [5.28, 5.08, 14.15], [13.01, 1.56, 11.41], [4.74, 10.59, 12.62], [3.71, 5.86, 7.35], [1.7, 11.07, 7.35], [14.67, 9.46, 5.07], [3.07, 8.58, 10.04], [0.8, 4.52, 12.27], [14.69, 2.15, 14.8], [3.46, 1.9, 14.54], [13.86, 13.91, 13.45], [12.56, 10.85, 12.03], [7.98, 2.82, 15.28], [10.02, 15.31, 13.3], [4.63, 14.93, 3.04], [2.72, 7.62, 13.71], [15.05, 8.25, 11.33], [10.22, 14.71, 6.69], [0.8, 8.43, 1.78], [13.87, 3.87, 2.45], [1.8, 4.81, 0.66], [1.22, 5.38, 4.48], [9.14, 1.3, 9.75], [6.15, 3.02, 8.5], [14.24, 15.14, 2.26], [11.45, 7.44, 12.38], [12.85, 5.31, 6.08], [11.25, 1.29, 0.8], [14.32, 6.51, 14.66], [4.71, 12.49, 9.08], [12.21, 2.24, 7.97], [8.59, 3.1, 6.2], [1.81, 1.68, 2.58], [13.53, 10.55, 8.47], [5.49, 9.15, 7.49], [0.81, 3.35, 8.57], [6.15, 14.72, 15.12], [0.09, 7.22, 7.83], [13.18, 5.09, 10.13], [7.83, 12.97, 11.48], [11.4, 13.57, 9.93], [3.49, 0.69, 9.3], [1.76, 14.08, 0.05], [5.35, 11.82, 5.11], [3.78, 2.49, 5.75], [14.13, 11.62, 2.07], [0.53, 10.69, 14.28], [4.39, 7.11, 1.8], [14.95, 14.82, 8.79], [10.29, 3.75, 12.32], [5.44, 3.52, 2.51], [6.28, 1.55, 12.04], [2.38, 14.56, 6.23], [11.68, 1.55, 4.38], [1.1, 0.72, 11.93], [12.67, 7.46, 2.74], [4.01, 4.65, 10.77], [8.15, 0.52, 3.3], [13.66, 13.24, 5.63], [6.44, 15.06, 6.71], [1.02, 12.11, 10.93], [15.16, 1.71, 5.55], [4.05, 10.89, 0.86], [3.91, 13.98, 12.45], [12.35, 9.69, 15.37], [10.92, 5.44, 0.08], [3.05, 8.77, 4.79], [1.81, 12.25, 3.53], [6.68, 6.64, 4.83]], "Zr": [[11.41, 8.55, 5.85], [11.42, 10.67, 3.99], [10.19, 12.04, 14.09], [7.09, 6.19, 8.45], [8.81, 12.71, 4.55], [6.46, 8.46, 14.65], [9.7, 6.34, 6.45], [7.45, 4.79, 11.0], [8.14, 6.43, 13.5], [9.95, 10.35, 9.86], [7.55, 11.41, 14.92], [10.61, 11.32, 6.84], [8.87, 9.58, 12.73], [11.12, 13.72, 3.17], [9.48, 7.98, 3.27], [9.0, 13.91, 0.84], [8.78, 8.83, 7.69], [9.31, 8.53, 0.1], [8.45, 10.0, 4.98], [7.11, 9.98, 10.22], [6.1, 7.38, 11.38], [8.92, 7.42, 10.46], [7.13, 9.35, 2.08], [9.79, 4.82, 9.03], [11.81, 13.24, 0.47], [6.82, 12.44, 2.15], [8.0, 11.82, 7.72], [7.64, 6.4, 1.15], [11.5, 7.67, 8.66], [9.68, 11.21, 1.78]]}}, "density": {"method": "The volume that VASP's r²SCAN gave after the learned potential's quench.", "known_error": "Against 31 measured amorphous metals it was 3% high on average, and its root-mean-square error in a change was 9%.", "g_per_cm3": 2.49}, "resistivity": {"method": "Calculated by the Kubo–Greenwood formula, in r²SCAN without spin, by our plane-wave PAW DFT code, at 500 eV on a shifted 3×3×3 mesh. The formula's delta function is broadened to a half-width of 0.1 eV at 1/e of its height. The conductivity is averaged over the axes. The structure is VASP's relaxed one, with no thermal motion, so the temperature enters only by the Fermi function. Spin–orbit coupling, localisation beyond the cell, and a real sample's impurities, voids and surfaces are left out.", "known_error": "It narrowly missed our bar on 93 measured amorphous metals with under 40% of Mn, Fe and Co. It was about 10% low on average, and the root-mean-square error of the logarithm was 26% (32% among films), against 53% for one constant. By a split made afterwards, the 71 that are based on transition metals give 21% against 28%, with 83% of clearly different pairs in the right order, where our bar is 85%. All ten that measure over 300 µΩ cm came out at 0.4 to 0.7 of that. Only one of the 93 held nitrogen, and none was a boride or phosphide of an early transition metal.", "cautions": ["Some of these results are doubtful; see the notes after them."], "at_300_k_microohm_cm": 122.0, "at_other_broadenings_microohm_cm": {"0.05 eV": 117.0, "0.2 eV": 132.0, "0.4 eV": 161.0}, "notes_on_the_results": {"cautions": ["In this cell, the program found no broadening at which the conductivity is level at 300 K.", "Among the checked alloys that were calculated at 100 to 200 µΩ cm, one constant did as well as this method (22%), so a small difference from another such alloy may not be real."]}}, "density_of_states": {"method": "Our sums over the same levels, in r²SCAN without spin, by our plane-wave PAW DFT code, each broadened by exp(−x²/s²) with s = 0.15 eV, and counting both spins.", "known_error": "It wasn't checked against measurements. A measured Sommerfeld coefficient is larger than the bare one, by the electrons' coupling to vibrations and spins.", "at_the_fermi_level_per_ev_and_atom": 1.2}, "notes_on_the_results": {"caution": ["Some or all of this alloy's cells have partly unmixed, into domains about as wide as a cell. So the values can depend on the cell's size, and needn't be a uniform glass's."]}, "run_times": ["r²SCAN ground state and Kubo–Greenwood sums in our DFT code (100 atoms): 666 s on 16 vCPUs (AMD EPYC)."]}